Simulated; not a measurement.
{"formula": "ZnS2O6F2", "space_group": "P-3", "property": "effective masses", "method": {"name": "r²SCAN+rVV10 without spin–orbit coupling or phonons, as the bare bands' conductivity masses, averaged over each edge's carriers at 300 K", "program": "The DFT code and BoltzTraP2 26.3.1", "known_error": "We have no test on bands as narrow as its holes', whose masses depend strongly on the functional, and whose real carriers often hop as small polarons, while in our tests the electrons' masses of 12 semiconductors were 8% off HSE06's."}, "notes": ["A carrier's mass is the harmonic mean over directions.", "The distance to the next band is the least at one k-point, among the states within 0.1 eV of the edge.", "Values are capped at 50 mₑ. A heavier mass is only rough, and the interpolation's noise can make it far too light.", "The remaining notes are on the crystal's structure and ground state.", "The gap in r²SCAN+rVV10 is typically 20 to 30% too narrow, by our tests."], "caution": "Some of these results are doubtful; see the notes after them.", "structure": {"cell": {"a": 4.936, "c": 6.68}, "sites": [["Zn", "1a", 0, 0, 0], ["S", "2d", "1/3", "2/3", 0.2323], ["O", "6g", 0.0656, 0.3668, 0.1819], ["F", "2d", "1/3", "2/3", 0.4653]], "relaxed_in": "r²SCAN+rVV10", "starting_structure": "a calculated one from the Alexandria database"}, "values": {"electron_mass_mₑ": 0.64, "electron_masses_by_direction_mₑ": {"in the ab plane": 0.62, "along c": 0.68}, "electron_density_of_states_mass_mₑ": 0.63, "effective_density_of_conduction_states_at_300_K_per_cm3": 1.2e+19, "conduction_bottom_at": "Γ", "distance_to_the_next_conduction_band_eV": 2.16, "hole_mass_mₑ": 3.8, "hole_masses_by_direction_mₑ": {"in the ab plane": 2.5, "along c": "over 50"}, "hole_density_of_states_mass_mₑ": 16, "effective_density_of_valence_states_at_300_K_per_cm3": 1.6e+21, "valence_top_at": "M", "distance_to_the_next_valence_band_eV": 0.02}, "ground_state": {"method": "r²SCAN+rVV10", "program": "dft", "energy_above_hull_meV_per_atom": 0, "magnetic_order": "none"}, "notes_on_the_results": {"notes": ["Holes, whose edge lies at M: 2.55 mₑ in the ab plane and 750 along c, with a harmonic mean of 3.82. Their density-of-states mass, with all bands and valleys, is 15.7 mₑ. At the edge's own wavevector, the next band lies 0.46 eV lower. Among the states within 0.1 eV of the edge, that vertical distance falls to about 0.02 eV.", "HSE06 puts the valence top at L, so the holes' masses may differ from these."]}, "run_times": {"this_property": ["r²SCAN+rVV10 single point with band energies, 3 runs (11 atoms, 81 k-points): from 6 s (bands at 6 k-points) to 10 s (bands at 68 k-points) on 4 vCPUs (AMD EPYC), summing to 22 s.", "r²SCAN+rVV10 single point with band energies, 4 runs (11 atoms, 81 k-points): from 5 s (bands at 320 k-points) to 10 s (bands at 297 k-points) on 16 vCPUs (AMD EPYC), summing to 32 s.", "BoltzTraP2, band interpolation and Boltzmann transport (11 atoms, 3 bands, 585 irreducible k-points): 30 s on 4 vCPUs (Intel Xeon).", "Together these used 12 vCPU-minutes."]}}